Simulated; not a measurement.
{"formula": "LiIrIn2", "space_group": "Fm-3m", "property": "plasma frequency and Fermi velocity", "method": {"name": "r²SCAN", "program": "The DFT code and BoltzTraP2 26.3.1", "known_error": "In our tests on 28 metals, its plasma frequencies missed the measured ones by 13% in the median and were mostly too high, most of all in the magnets Fe and FeSn, at 1.7 and 2.6 times the measured."}, "notes": ["BoltzTraP2 interpolated the bands from 104 irreducible k-points. The sums over the Fermi surface are at 300 K, without spin–orbit coupling. The plasma frequency is Drude's, unscreened. All electrons are taken to have one mean free path λ, which isn't calculated. Correlations that make electrons heavier are left out."], "structure": {"cell": {"a": 6.479}, "sites": [["Li", "4a", 0, 0, 0], ["Ir", "4b", 0.5, 0.5, 0.5], ["In", "8c", 0.25, 0.25, 0.25]], "relaxed_in": "r²SCAN", "starting_structure": "a measured one from the Crystallography Open Database"}, "values": {"plasma_frequency_eV": 7.1, "rms_fermi_velocity_1e5_m_per_s": 9.68, "resistivity_times_mean_free_path_1e-16_ohm_m2": 9.72}, "ground_state": {"method": "r²SCAN", "program": "dft", "energy_above_hull_meV_per_atom": 0, "magnetic_order": "none"}, "run_times": {"this_property": ["r²SCAN single point with band energies, 3 runs (4 atoms, 9×9×9 k-mesh): from 5 s (bands at 104 k-points) to 9 s (bands at 320 k-points) on 4 vCPUs (AMD EPYC), summing to 20 s.", "BoltzTraP2, band interpolation and Boltzmann transport, 2 runs (4 atoms, 3 bands): 8 s (47 irreducible k-points) and 8 s (104 irreducible k-points) on 4 vCPUs (AMD EPYC).", "Together these used 2.4 vCPU-minutes."]}}